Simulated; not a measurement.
{"formula": "SnV4S8", "space_group": "F-43m", "property": "band gap and magnetic moments under pressure", "method": {"name": "r²SCAN, from cells of slightly less and more volume with the shape and atoms relaxed, at 0 K", "program": "dft", "known_error": "In our tests of r²SCAN on nine mostly stiff crystals without moments, the gap's dE/d ln V was on average 1.0 eV from the measured one and its dE/dP 7 meV per GPa, though a soft crystal's error per GPa can be many times that, and those tests say nothing of a magnet's slopes."}, "notes": ["The slopes leave out spin–orbit coupling, which can change them.", "The remaining notes are on the crystal's structure and ground state.", "r²SCAN can choose the wrong magnetic order, or give one to a crystal that really has none."], "caution": "Some of these results are doubtful; see the notes after them.", "structure": {"cell": {"a": 9.986}, "sites": [["Sn", "4a", 0, 0, 0], ["V", "16e", 0.3924, 0.3924, 0.3924], ["S", "16e", 0.1396, 0.1396, 0.1396], ["S", "16e", 0.6236, 0.6236, 0.6236]], "relaxed_in": "r²SCAN", "starting_structure": "a calculated one, made by putting other elements into a structure from the Materials Project or the Crystallography Open Database and relaxing it with the learned potential PET-OMat"}, "values": {"gap_slope_with_pressure_meV_per_GPa": -14.5, "gap_slope_with_log_volume_eV": 0.87, "least_direct_gap_slope_with_log_volume_eV": 0.61, "log_moment_slope_with_log_volume": 1.04, "hydrostatic_bulk_modulus_GPa": 59.9}, "ground_state": {"method": "r²SCAN", "program": "dft", "energy_above_hull_meV_per_atom": 12, "band_gap_eV": 0.24, "band_gap_with_spin_orbit_eV": 0.24, "magnetic_order": "antiferromagnetic"}, "notes_on_the_results": {"notes": ["With 1% less and more volume (steps of 0.01 in ln V), and the shape and atoms relaxed, in the same magnetic order, the pressure changes by +0.61 and −0.59 GPa, which is a bulk modulus of 59.9 GPa.", "The r²SCAN gap changes by −9 meV when squeezed and by +8 meV when stretched, so dE/d ln V is 0.87 eV and dE/dP is −14.5 meV per GPa.", "The least direct gap changes by −6 meV when squeezed and by +6 meV when stretched, so its dE/d ln V is 0.61 eV and its dE/dP is −10.2 meV per GPa.", "The integral of the spin density's size, which is 0.60 μB per atom, changes by −1.07% when squeezed and by +1.02% when stretched, so d ln m/d ln V is 1.04.", "A slope of under 1 eV in the volume is within the method's error, so even its sign is unsure.", "The remaining notes are on the crystal's structure and ground state.", "In its magnetic order, a distortion strains the crystal by up to 1.1% and shifts atoms by up to 0.04 Å, which is averaged out in the structure that is given.", "Calculated moments can open a gap as narrow as this crystal's in one that is really a metal, as r²SCAN's do in TaSe₂, though a real gap may also be wider."]}, "run_times": {"this_property": ["r²SCAN relaxation in a fixed cell, 5 runs (26 atoms, 96 k-points, spin-polarised): from 20 s (1 step) to 64 s (6 steps) on 16 vCPUs (AMD EPYC), summing to 2.8 min.", "r²SCAN single point with band energies, 3 runs (26 atoms, 96 k-points, spin-polarised): from 44 s to 45 s (both of those: bands at 40 k-points) on 16 vCPUs (AMD EPYC), summing to 2.2 min.", "Together these used 80 vCPU-minutes."]}}